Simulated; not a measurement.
{"series": "on β-Si₃N₄(0001) with 6.0 NH₂ and 6.0 NH per nm²: a precursor of Si binds at N–H and loses Me as CH₄", "what_changes": "the rest of the precursor", "about": "These values are gathered from the members' own records, and the series may have further members that aren't given here. A pair of members is compared in the methods that have both. The methods disagree on it if two put it in opposite orders, each by more than any stated margin, and it's otherwise too close to tell if one is within that margin. Signs are counted likewise. A percentage is null where the mean size is within the margin. Agreement between methods doesn't show that they're right.", "quantities": [{"quantity": "the barrier from the lowest earlier minimum on the surface to the saddle, in eV", "methods_and_checks": ["Plane-wave PAW DFT on slabs in the DFT code, with no zero-point terms. A learned potential proposed the structures, r²SCAN+rVV10 converged them, and any other method is a single point on those. This sort of step missed our check against measurements. Against 4 measured apparent activation energies, of silanes with silica's OH and of water with Al–CH₃, with zero-point terms added, r²SCAN+rVV10 was off by 0.27 eV on average (31% of their mean size), and too low in 2. On the same structures the error was 0.26 eV (30%) in HSE06-D3(BJ), 0.28 eV (33%) in rev-vdW-DF2, 0.48 eV (56%) in RPBE. Of 5 differences over 0.3 eV between those cases, r²SCAN+rVV10 had the right sign in 3, and was off by 0.45 eV (55%) on average. One reference was measured in supercritical CO₂, and one is our slope through two measured rates. No barrier of a metal precursor, or on a nitride, was checked. As a rough test of energies, one molecule's ligand exchanges in r²SCAN+rVV10 released this share of a whole cycle's measured heat, which includes the film's condensation: 72% for Al₂O₃. RPBE has no dispersion term, so can put a state that dispersion binds, as it does a large adsorbed molecule, far too high. The methods' agreement is therefore also counted without it. A value “on a cluster” is a hybrid's on the slab, corrected to the named method on a cluster that is cut from it, and so isn't independent of that hybrid's."], "members": [{"member": "SiMe₂(NMe₂)₂", "r²SCAN+rVV10": 2.66, "CCSD(T) on a cluster": 2.71, "HSE06-D3(BJ)": 2.65, "rev-vdW-DF2": 2.7, "RPBE": 3.4, "ωB97M-V": 2.71}, {"member": "SiMe₃(NMe₂)", "r²SCAN+rVV10": 2.44, "CCSD(T) on a cluster": 2.52, "HSE06-D3(BJ)": 2.44, "rev-vdW-DF2": 2.47, "RPBE": 3.17, "ωB97M-V": 2.51}, {"member": "SiMe₃Cl", "note": "Its own record lists a doubt.", "r²SCAN+rVV10": 2.22, "CCSD(T) on a cluster": 2.39, "HSE06-D3(BJ)": 2.22, "rev-vdW-DF2": 2.23, "RPBE": 2.85, "ωB97M-V": 2.37}], "agreement": {"margin": 0.03, "all methods but CCSD(T) on a cluster and RPBE": {"on_each_member's_sign": {"agree": 3, "disagree": 0}, "on_each_pair's_order": {"agree": 3, "disagree": 0}}, "all methods": {"on_each_member's_sign": {"agree": 3, "disagree": 0}, "on_each_pair's_order": {"agree": 3, "disagree": 0}}, "HSE06-D3(BJ) against r²SCAN+rVV10": {"on_each_member's_sign": {"agree": 3, "disagree": 0}, "on_each_pair's_order": {"agree": 3, "disagree": 0}, "mean_difference": -0.00333, "mean_absolute_difference_as_percent_of_the_mean_size": 0.1, "mean_absolute_difference_in_changes_between_members_as_percent_of_their_mean_size": 2.3}, "rev-vdW-DF2 against r²SCAN+rVV10": {"on_each_member's_sign": {"agree": 3, "disagree": 0}, "on_each_pair's_order": {"agree": 3, "disagree": 0}, "mean_difference": 0.0267, "mean_absolute_difference_as_percent_of_the_mean_size": 1.1, "mean_absolute_difference_in_changes_between_members_as_percent_of_their_mean_size": 6.8}, "ωB97M-V against r²SCAN+rVV10": {"on_each_member's_sign": {"agree": 3, "disagree": 0}, "on_each_pair's_order": {"agree": 3, "disagree": 0}, "mean_difference": 0.09, "mean_absolute_difference_as_percent_of_the_mean_size": 3.7, "mean_absolute_difference_in_changes_between_members_as_percent_of_their_mean_size": 22.7}, "CCSD(T) on a cluster against r²SCAN+rVV10": {"on_each_member's_sign": {"agree": 3, "disagree": 0}, "on_each_pair's_order": {"agree": 3, "disagree": 0}, "mean_difference": 0.1, "mean_absolute_difference_as_percent_of_the_mean_size": 4.1, "mean_absolute_difference_in_changes_between_members_as_percent_of_their_mean_size": 27.3}, "RPBE against r²SCAN+rVV10": {"on_each_member's_sign": {"agree": 3, "disagree": 0}, "on_each_pair's_order": {"agree": 3, "disagree": 0}, "mean_difference": 0.7, "mean_absolute_difference_as_percent_of_the_mean_size": 28.7, "mean_absolute_difference_in_changes_between_members_as_percent_of_their_mean_size": 25.0}}}, {"quantity": "the largest rise on the whole way from the reactants to the products, any desorption included, in eV", "methods_and_checks": ["Plane-wave PAW DFT on slabs in the DFT code, with no zero-point terms. A learned potential proposed the structures, r²SCAN+rVV10 converged them, and any other method is a single point on those. This sort of step missed our check against measurements. Against 4 measured apparent activation energies, of silanes with silica's OH and of water with Al–CH₃, with zero-point terms added, r²SCAN+rVV10 was off by 0.27 eV on average (31% of their mean size), and too low in 2. On the same structures the error was 0.26 eV (30%) in HSE06-D3(BJ), 0.28 eV (33%) in rev-vdW-DF2, 0.48 eV (56%) in RPBE. Of 5 differences over 0.3 eV between those cases, r²SCAN+rVV10 had the right sign in 3, and was off by 0.45 eV (55%) on average. One reference was measured in supercritical CO₂, and one is our slope through two measured rates. No barrier of a metal precursor, or on a nitride, was checked. As a rough test of energies, one molecule's ligand exchanges in r²SCAN+rVV10 released this share of a whole cycle's measured heat, which includes the film's condensation: 72% for Al₂O₃. RPBE has no dispersion term, so can put a state that dispersion binds, as it does a large adsorbed molecule, far too high. The methods' agreement is therefore also counted without it. A value “on a cluster” is a hybrid's on the slab, corrected to the named method on a cluster that is cut from it, and so isn't independent of that hybrid's."], "members": [{"member": "SiMe₂(NMe₂)₂", "r²SCAN+rVV10": 2.66, "CCSD(T) on a cluster": 2.71, "HSE06-D3(BJ)": 2.65, "rev-vdW-DF2": 2.7, "RPBE": 3.72, "ωB97M-V": 2.71}, {"member": "SiMe₃(NMe₂)", "r²SCAN+rVV10": 2.44, "CCSD(T) on a cluster": 2.52, "HSE06-D3(BJ)": 2.44, "rev-vdW-DF2": 2.47, "RPBE": 3.37, "ωB97M-V": 2.51}, {"member": "SiMe₃Cl", "note": "Its own record lists a doubt.", "r²SCAN+rVV10": 2.22, "CCSD(T) on a cluster": 2.39, "HSE06-D3(BJ)": 2.22, "rev-vdW-DF2": 2.23, "RPBE": 3.02, "ωB97M-V": 2.37}], "agreement": {"margin": 0.03, "all methods but CCSD(T) on a cluster and RPBE": {"on_each_member's_sign": {"agree": 3, "disagree": 0}, "on_each_pair's_order": {"agree": 3, "disagree": 0}}, "all methods": {"on_each_member's_sign": {"agree": 3, "disagree": 0}, "on_each_pair's_order": {"agree": 3, "disagree": 0}}, "HSE06-D3(BJ) against r²SCAN+rVV10": {"on_each_member's_sign": {"agree": 3, "disagree": 0}, "on_each_pair's_order": {"agree": 3, "disagree": 0}, "mean_difference": -0.00333, "mean_absolute_difference_as_percent_of_the_mean_size": 0.1, "mean_absolute_difference_in_changes_between_members_as_percent_of_their_mean_size": 2.3}, "rev-vdW-DF2 against r²SCAN+rVV10": {"on_each_member's_sign": {"agree": 3, "disagree": 0}, "on_each_pair's_order": {"agree": 3, "disagree": 0}, "mean_difference": 0.0267, "mean_absolute_difference_as_percent_of_the_mean_size": 1.1, "mean_absolute_difference_in_changes_between_members_as_percent_of_their_mean_size": 6.8}, "ωB97M-V against r²SCAN+rVV10": {"on_each_member's_sign": {"agree": 3, "disagree": 0}, "on_each_pair's_order": {"agree": 3, "disagree": 0}, "mean_difference": 0.09, "mean_absolute_difference_as_percent_of_the_mean_size": 3.7, "mean_absolute_difference_in_changes_between_members_as_percent_of_their_mean_size": 22.7}, "CCSD(T) on a cluster against r²SCAN+rVV10": {"on_each_member's_sign": {"agree": 3, "disagree": 0}, "on_each_pair's_order": {"agree": 3, "disagree": 0}, "mean_difference": 0.1, "mean_absolute_difference_as_percent_of_the_mean_size": 4.1, "mean_absolute_difference_in_changes_between_members_as_percent_of_their_mean_size": 27.3}, "RPBE against r²SCAN+rVV10": {"on_each_member's_sign": {"agree": 3, "disagree": 0}, "on_each_pair's_order": {"agree": 3, "disagree": 0}, "mean_difference": 0.93, "mean_absolute_difference_as_percent_of_the_mean_size": 38.1, "mean_absolute_difference_in_changes_between_members_as_percent_of_their_mean_size": 59.1}}}, {"quantity": "the saddle's energy from the gas, in eV", "methods_and_checks": ["Plane-wave PAW DFT on slabs in the DFT code, with no zero-point terms. A learned potential proposed the structures, r²SCAN+rVV10 converged them, and any other method is a single point on those. This sort of step missed our check against measurements. Against 4 measured apparent activation energies, of silanes with silica's OH and of water with Al–CH₃, with zero-point terms added, r²SCAN+rVV10 was off by 0.27 eV on average (31% of their mean size), and too low in 2. On the same structures the error was 0.26 eV (30%) in HSE06-D3(BJ), 0.28 eV (33%) in rev-vdW-DF2, 0.48 eV (56%) in RPBE. Of 5 differences over 0.3 eV between those cases, r²SCAN+rVV10 had the right sign in 3, and was off by 0.45 eV (55%) on average. One reference was measured in supercritical CO₂, and one is our slope through two measured rates. No barrier of a metal precursor, or on a nitride, was checked. As a rough test of energies, one molecule's ligand exchanges in r²SCAN+rVV10 released this share of a whole cycle's measured heat, which includes the film's condensation: 72% for Al₂O₃. RPBE has no dispersion term, so can put a state that dispersion binds, as it does a large adsorbed molecule, far too high. The methods' agreement is therefore also counted without it. A value “on a cluster” is a hybrid's on the slab, corrected to the named method on a cluster that is cut from it, and so isn't independent of that hybrid's."], "members": [{"member": "SiMe₂(NMe₂)₂", "r²SCAN+rVV10": 2.06, "CCSD(T) on a cluster": 2.07, "HSE06-D3(BJ)": 2.0, "rev-vdW-DF2": 2.16, "RPBE": 3.72, "ωB97M-V": 2.06}, {"member": "SiMe₃(NMe₂)", "r²SCAN+rVV10": 1.89, "CCSD(T) on a cluster": 1.95, "HSE06-D3(BJ)": 1.82, "rev-vdW-DF2": 1.97, "RPBE": 3.37, "ωB97M-V": 1.94}, {"member": "SiMe₃Cl", "note": "Its own record lists a doubt.", "r²SCAN+rVV10": 1.78, "CCSD(T) on a cluster": 1.92, "HSE06-D3(BJ)": 1.71, "rev-vdW-DF2": 1.83, "RPBE": 3.02, "ωB97M-V": 1.9}], "agreement": {"margin": 0.03, "all methods but CCSD(T) on a cluster and RPBE": {"on_each_member's_sign": {"agree": 3, "disagree": 0}, "on_each_pair's_order": {"agree": 3, "disagree": 0}}, "all methods": {"on_each_member's_sign": {"agree": 3, "disagree": 0}, "on_each_pair's_order": {"agree": 2, "disagree": 0, "too_close_to_tell": 1}}, "HSE06-D3(BJ) against r²SCAN+rVV10": {"on_each_member's_sign": {"agree": 3, "disagree": 0}, "on_each_pair's_order": {"agree": 3, "disagree": 0}, "mean_difference": -0.0667, "mean_absolute_difference_as_percent_of_the_mean_size": 3.5, "mean_absolute_difference_in_changes_between_members_as_percent_of_their_mean_size": 3.6}, "rev-vdW-DF2 against r²SCAN+rVV10": {"on_each_member's_sign": {"agree": 3, "disagree": 0}, "on_each_pair's_order": {"agree": 3, "disagree": 0}, "mean_difference": 0.0767, "mean_absolute_difference_as_percent_of_the_mean_size": 4.0, "mean_absolute_difference_in_changes_between_members_as_percent_of_their_mean_size": 17.9}, "ωB97M-V against r²SCAN+rVV10": {"on_each_member's_sign": {"agree": 3, "disagree": 0}, "on_each_pair's_order": {"agree": 3, "disagree": 0}, "mean_difference": 0.0567, "mean_absolute_difference_as_percent_of_the_mean_size": 3.0, "mean_absolute_difference_in_changes_between_members_as_percent_of_their_mean_size": 42.9}, "CCSD(T) on a cluster against r²SCAN+rVV10": {"on_each_member's_sign": {"agree": 3, "disagree": 0}, "on_each_pair's_order": {"agree": 2, "disagree": 0, "too_close_to_tell": 1}, "mean_difference": 0.07, "mean_absolute_difference_as_percent_of_the_mean_size": 3.7, "mean_absolute_difference_in_changes_between_members_as_percent_of_their_mean_size": 46.4}, "RPBE against r²SCAN+rVV10": {"on_each_member's_sign": {"agree": 3, "disagree": 0}, "on_each_pair's_order": {"agree": 3, "disagree": 0}, "mean_difference": 1.46, "mean_absolute_difference_as_percent_of_the_mean_size": 76.4, "mean_absolute_difference_in_changes_between_members_as_percent_of_their_mean_size": 150.0}}}, {"quantity": "the adsorption energy, in eV", "methods_and_checks": ["Plane-wave PAW DFT on slabs in the DFT code, with no zero-point terms. A learned potential proposed the structures, r²SCAN+rVV10 converged them, and any other method is a single point on those. This sort of step missed our check against measurements. Against 4 measured apparent activation energies, of silanes with silica's OH and of water with Al–CH₃, with zero-point terms added, r²SCAN+rVV10 was off by 0.27 eV on average (31% of their mean size), and too low in 2. On the same structures the error was 0.26 eV (30%) in HSE06-D3(BJ), 0.28 eV (33%) in rev-vdW-DF2, 0.48 eV (56%) in RPBE. Of 5 differences over 0.3 eV between those cases, r²SCAN+rVV10 had the right sign in 3, and was off by 0.45 eV (55%) on average. One reference was measured in supercritical CO₂, and one is our slope through two measured rates. No barrier of a metal precursor, or on a nitride, was checked. As a rough test of energies, one molecule's ligand exchanges in r²SCAN+rVV10 released this share of a whole cycle's measured heat, which includes the film's condensation: 72% for Al₂O₃. RPBE has no dispersion term, so can put a state that dispersion binds, as it does a large adsorbed molecule, far too high. The methods' agreement is therefore also counted without it. A value “on a cluster” is a hybrid's on the slab, corrected to the named method on a cluster that is cut from it, and so isn't independent of that hybrid's."], "members": [{"member": "SiMe₂(NMe₂)₂", "r²SCAN+rVV10": -0.6, "CCSD(T) on a cluster": -0.64, "HSE06-D3(BJ)": -0.65, "rev-vdW-DF2": -0.53, "RPBE": 0.31, "ωB97M-V": -0.64}, {"member": "SiMe₃(NMe₂)", "r²SCAN+rVV10": -0.54, "CCSD(T) on a cluster": -0.57, "HSE06-D3(BJ)": -0.62, "rev-vdW-DF2": -0.5, "RPBE": 0.2, "ωB97M-V": -0.57}, {"member": "SiMe₃Cl", "note": "Its own record lists a doubt.", "r²SCAN+rVV10": -0.44, "CCSD(T) on a cluster": -0.47, "HSE06-D3(BJ)": -0.51, "rev-vdW-DF2": -0.4, "RPBE": 0.16, "ωB97M-V": -0.47}], "agreement": {"margin": 0.03, "all methods but CCSD(T) on a cluster and RPBE": {"on_each_member's_sign": {"agree": 3, "disagree": 0}, "on_each_pair's_order": {"agree": 2, "disagree": 0, "too_close_to_tell": 1}}, "all methods": {"on_each_member's_sign": {"agree": 0, "disagree": 3}, "on_each_pair's_order": {"agree": 0, "disagree": 3}}, "HSE06-D3(BJ) against r²SCAN+rVV10": {"on_each_member's_sign": {"agree": 3, "disagree": 0}, "on_each_pair's_order": {"agree": 2, "disagree": 0, "too_close_to_tell": 1}, "mean_difference": -0.0667, "mean_absolute_difference_as_percent_of_the_mean_size": 12.7, "mean_absolute_difference_in_changes_between_members_as_percent_of_their_mean_size": 18.7}, "rev-vdW-DF2 against r²SCAN+rVV10": {"on_each_member's_sign": {"agree": 3, "disagree": 0}, "on_each_pair's_order": {"agree": 2, "disagree": 0, "too_close_to_tell": 1}, "mean_difference": 0.05, "mean_absolute_difference_as_percent_of_the_mean_size": 9.5, "mean_absolute_difference_in_changes_between_members_as_percent_of_their_mean_size": 18.7}, "ωB97M-V against r²SCAN+rVV10": {"on_each_member's_sign": {"agree": 3, "disagree": 0}, "on_each_pair's_order": {"agree": 3, "disagree": 0}, "mean_difference": -0.0333, "mean_absolute_difference_as_percent_of_the_mean_size": 6.3, "mean_absolute_difference_in_changes_between_members_as_percent_of_their_mean_size": 6.3}, "CCSD(T) on a cluster against r²SCAN+rVV10": {"on_each_member's_sign": {"agree": 3, "disagree": 0}, "on_each_pair's_order": {"agree": 3, "disagree": 0}, "mean_difference": -0.0333, "mean_absolute_difference_as_percent_of_the_mean_size": 6.3, "mean_absolute_difference_in_changes_between_members_as_percent_of_their_mean_size": 6.3}, "RPBE against r²SCAN+rVV10": {"on_each_member's_sign": {"agree": 0, "disagree": 3}, "on_each_pair's_order": {"agree": 0, "disagree": 3}, "mean_difference": 0.75, "mean_absolute_difference_as_percent_of_the_mean_size": 142.4, "mean_absolute_difference_in_changes_between_members_as_percent_of_their_mean_size": 193.8}}}, {"quantity": "the reaction energy, in eV", "methods_and_checks": ["Plane-wave PAW DFT on slabs in the DFT code, with no zero-point terms. A learned potential proposed the structures, r²SCAN+rVV10 converged them, and any other method is a single point on those. This sort of step missed our check against measurements. Against 4 measured apparent activation energies, of silanes with silica's OH and of water with Al–CH₃, with zero-point terms added, r²SCAN+rVV10 was off by 0.27 eV on average (31% of their mean size), and too low in 2. On the same structures the error was 0.26 eV (30%) in HSE06-D3(BJ), 0.28 eV (33%) in rev-vdW-DF2, 0.48 eV (56%) in RPBE. Of 5 differences over 0.3 eV between those cases, r²SCAN+rVV10 had the right sign in 3, and was off by 0.45 eV (55%) on average. One reference was measured in supercritical CO₂, and one is our slope through two measured rates. No barrier of a metal precursor, or on a nitride, was checked. As a rough test of energies, one molecule's ligand exchanges in r²SCAN+rVV10 released this share of a whole cycle's measured heat, which includes the film's condensation: 72% for Al₂O₃. RPBE has no dispersion term, so can put a state that dispersion binds, as it does a large adsorbed molecule, far too high. The methods' agreement is therefore also counted without it. A value “on a cluster” is a hybrid's on the slab, corrected to the named method on a cluster that is cut from it, and so isn't independent of that hybrid's."], "members": [{"member": "SiMe₂(NMe₂)₂", "r²SCAN+rVV10": -1.12, "CCSD(T) on a cluster": -1.21, "HSE06-D3(BJ)": -1.18, "rev-vdW-DF2": -0.98, "RPBE": 0.07, "ωB97M-V": -1.17}, {"member": "SiMe₃(NMe₂)", "r²SCAN+rVV10": -1.18, "HSE06-D3(BJ)": -1.25, "rev-vdW-DF2": -1.07, "RPBE": -0.24, "ωB97M-V": -1.23}, {"member": "SiMe₃Cl", "note": "Its own record lists a doubt.", "r²SCAN+rVV10": -1.06, "CCSD(T) on a cluster": -1.12, "HSE06-D3(BJ)": -1.19, "rev-vdW-DF2": -1.0, "RPBE": -0.38, "ωB97M-V": -1.08}], "agreement": {"margin": 0.03, "all methods but CCSD(T) on a cluster and RPBE": {"on_each_member's_sign": {"agree": 3, "disagree": 0}, "on_each_pair's_order": {"agree": 2, "disagree": 0, "too_close_to_tell": 1}}, "all methods": {"on_each_member's_sign": {"agree": 2, "disagree": 1}, "on_each_pair's_order": {"agree": 1, "disagree": 2}}, "HSE06-D3(BJ) against r²SCAN+rVV10": {"on_each_member's_sign": {"agree": 3, "disagree": 0}, "on_each_pair's_order": {"agree": 2, "disagree": 0, "too_close_to_tell": 1}, "mean_difference": -0.0867, "mean_absolute_difference_as_percent_of_the_mean_size": 7.7, "mean_absolute_difference_in_changes_between_members_as_percent_of_their_mean_size": 58.3}, "rev-vdW-DF2 against r²SCAN+rVV10": {"on_each_member's_sign": {"agree": 3, "disagree": 0}, "on_each_pair's_order": {"agree": 2, "disagree": 0, "too_close_to_tell": 1}, "mean_difference": 0.103, "mean_absolute_difference_as_percent_of_the_mean_size": 9.2, "mean_absolute_difference_in_changes_between_members_as_percent_of_their_mean_size": 66.7}, "ωB97M-V against r²SCAN+rVV10": {"on_each_member's_sign": {"agree": 3, "disagree": 0}, "on_each_pair's_order": {"agree": 3, "disagree": 0}, "mean_difference": -0.04, "mean_absolute_difference_as_percent_of_the_mean_size": 3.6, "mean_absolute_difference_in_changes_between_members_as_percent_of_their_mean_size": 25.0}, "RPBE against r²SCAN+rVV10": {"on_each_member's_sign": {"agree": 2, "disagree": 1}, "on_each_pair's_order": {"agree": 1, "disagree": 2}, "mean_difference": 0.937, "mean_absolute_difference_as_percent_of_the_mean_size": 83.6, "mean_absolute_difference_in_changes_between_members_as_percent_of_their_mean_size": 425.0}, "CCSD(T) on a cluster against r²SCAN+rVV10": {"on_each_member's_sign": {"agree": 2, "disagree": 0}, "on_each_pair's_order": {"agree": 1, "disagree": 0}, "mean_difference": -0.075, "mean_absolute_difference_as_percent_of_the_mean_size": 6.9, "mean_absolute_difference_in_changes_between_members_as_percent_of_their_mean_size": 50.0}}}]}